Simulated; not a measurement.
{"formula": "Au(SeO3)Cl", "space_group": "P-1", "property": "point defect", "of": {"defect": "Au vacancy", "site": ["Au", "1a", 0, 0, 0]}, "method": {"name": "HSE06 supercell at one k-point, with the atoms held where r²SCAN+rVV10 left them after a search in PBEsol, and corrected for its size", "program": "VASP 6.6.1, with our DFT code for the band gap and the permittivities, and pydefect 0.10.1 for the correction"}, "notes": ["Charges from +1 to −3 were calculated, in a supercell of 72 atoms whose images lie 10.8 Å apart. There, at one mean-value k-point, away from Γ, VASP relaxed 34 defect structures with PBEsol, and then, with r²SCAN+rVV10, the best at each charge that the defect held. A relaxation stops, often at its first step in the second functional, once it is predicted to gain under 4 meV more in the first or 8 meV in the second, and that gain is counted. One that runs out of steps may have up to 50 meV left. The size correction (after Kumagai and Oba) uses a static permittivity of 4.0 to 8.3 by axis. Of three sites it is on the one that is lowest at a charge of −3, by 0.57 and 0.85 eV in PBEsol. Its other charges were started only there, and on another site its levels may differ.", "The remaining notes are on the crystal's structure and ground state.", "In our tests on compounds of Rh, Ir, Pd, Pt or Au with oxygen or a halogen, the gap in r²SCAN+rVV10 was typically 30 to 50% narrower than HSE06's, which may itself be too wide."], "caution": "Some of these results are doubtful; see the notes after them.", "structure": {"cell": {"a": 4.171, "b": 9.725, "c": 10.543, "alpha": 80.25, "beta": 87.65, "gamma": 86.92}, "sites": [["Au", "1a", 0, 0, 0], ["Au", "1b", 0, 0, 0.5], ["Au", "2i", 0.003, 0.5801, 0.1864], ["Se", "2i", 0.2212, 0.7134, 0.8982], ["Se", "2i", 0.3072, 0.1337, 0.7263], ["Cl", "2i", 0.2719, 0.1992, 0.432], ["Cl", "2i", 0.357, 0.497, 0.654], ["O", "2i", 0.0288, 0.7628, 0.2457], ["O", "2i", 0.0864, 0.0043, 0.6831], ["O", "2i", 0.0695, 0.3982, 0.1261], ["O", "2i", 0.0886, 0.1706, 0.0699], ["O", "2i", 0.3447, 0.6468, 0.0502], ["O", "2i", 0.3766, 0.0459, 0.8788]], "relaxed_in": "r²SCAN+rVV10", "starting_structure": "a measured one from the Crystallography Open Database"}, "values": {"stable_charges": null, "transition_levels": null}, "ground_state": {"method": "r²SCAN+rVV10", "program": "our DFT code", "energy_above_hull_meV_per_atom": 0, "magnetic_order": "none"}, "notes_on_the_results": {"notes": ["VASP then ran HSE06 on five of the defect's structures and on the perfect cell, with the atoms held. Those are the states that were stable in r²SCAN or might become so, and the hybrid hasn't tested any other charge. The valence-band top is the perfect cell's highest level, moved by r²SCAN's step from its k-point to the true top, and the gap of 2.8 eV is HSE06's by our DFT code. These values leave out spin–orbit coupling, which hardly changes the ground state's gap.", "Its levels in HSE06 aren't settled, since not every run finished soundly.", "Counting from the valence-band top, the study from r²SCAN+rVV10's energies, in the same gap, has (+1/−1) at 1.40 eV; (−1/−3) at 2.52 eV.", "These further numbers aren't settled. By HSE06's own states, at +1, 0, −1 and −3, (+1/−1) lies 1.18 eV below the conduction-band bottom, and (−1/−3) lies 0.08 eV below the conduction-band bottom."], "on_the_method": {"known_error": "This sort of defect wasn't checked systematically, but donors' levels deeper than 0.1 eV were 0.3 eV from measured ones on average, and anion vacancies' 0.5 eV."}}, "run_times": {"this_property": ["Our DFT code, r²SCAN single point (24 atoms, 24 k-points): 25 s on 4 vCPUs (AMD EPYC).", "Our DFT code, r²SCAN single point (24 atoms, 96 k-points): 20 s on 16 vCPUs (AMD EPYC).", "Our DFT code, r²SCAN single point with band energies, 3 runs (24 atoms, 24 k-points): from 13 s (bands at 30 k-points) to 21 s (bands at 109 k-points) on 16 vCPUs (AMD EPYC), summing to 54 s.", "Our DFT code, HSE06 single point with band energies (24 atoms, 24 k-points, bands at 1 k-point): 4.6 min on 16 vCPUs (Intel Xeon).", "Our DFT code, r²SCAN single point with band energies (24 atoms, 56 k-points, bands at 4 k-points): 14 s on 16 vCPUs (Intel Xeon).", "Our DFT code, r²SCAN DFPT Γ-point phonons, permittivity and Born charges with their ground state (24 atoms, 40 k-points, further k-points of its own for the field's response): 4.0 min on 16 vCPUs (Intel Xeon).", "pydefect, finite-size charge corrections, 37 runs: 1 to 3 s each on 4 vCPUs, summing to 84 s.", "Its runs, timed or not, include those on the perfect crystal, and the semilocal search for the defect's structures."]}}